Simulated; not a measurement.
{"formula": "Co2Al5", "space_group": "P6_3/mmc", "property": "relaxed structure and ground state", "method": {"name": "optB86b-vdW", "program": "VASP 6.6.1", "in_general": "The crystal is relaxed with density functional theory in VASP, a plane-wave PAW code, using optB86b-vdW, a nonlocal van der Waals functional, with spin. DFT starts from a learned potential's guess (PET-MAD or PET-OMat) where that lies near the starting structure, and from the starting structure too where the guess goes far. A few collinear magnetic orders are tried wherever a moment survives, and the relaxation keeps the starting symmetry unless such an order lowers it. All this is at 0 K, for perfectly ordered crystals, without zero-point energy, spin–orbit coupling or a Hubbard U. VASP gives the energies, forces and stresses, and our own optimiser moves the atoms and the cell, with the stress corrected for the finite cutoff."}, "values": {"volume_Å3_per_atom": 13.66, "density_g_per_cm3": 4.39, "formation_energy_eV_per_atom": -0.459, "band_gap_eV": 0.0, "magnetic_order": "none"}, "structure": {"cell": {"a": 7.645, "c": 7.556}, "sites": [["Co", "2c", "1/3", "2/3", 0.25], ["Co", "6h", 0.8724, 0.7448, 0.25], ["Al", "2a", 0, 0, 0], ["Al", "6h", 0.5322, 0.0644, 0.25], ["Al", "12k", 0.1944, 0.3888, 0.0601]], "relaxed_in": "optB86b-vdW", "starting_structure": "a measured one from the Crystallography Open Database", "before_relaxation": {"space_group": "P6_3/mmc", "cell": {"a": 7.656, "c": 7.539}, "sites": [["Co", "2c", "1/3", "2/3", 0.25], ["Co", "6h", 0.872, 0.744, 0.25], ["Al", "2a", 0, 0, 0], ["Al", "6h", 0.533, 0.066, 0.25], ["Al", "12k", 0.196, 0.392, 0.061]]}}, "measured": ["Measured at an unlisted temperature: a = 7.656 Å and c = 7.539 Å (Bradley and Cheng, Zeitschrift für Kristallographie, 1938; COD 1010445). Cells that old were often given in kX units, and so may be 0.2% too short. The relaxed volume is 0.1% smaller. In the measured cell, the relaxed fractional coordinates put every atom within 0.03 Å of its measured place."], "notes_on_the_results": {"notes": ["Relaxed Co₂Al₅: space group P6_3/mmc, 28 atoms in the primitive cell, 13.66 Å³ per atom, 4.39 g/cm³", "Neighbours: Co1 has 9 Al (6 at 2.33 and 3 at 2.63 Å). Co2 has 10 Al at 2.40 to 2.68 Å and 2 Co at 2.93 Å [icosahedron]. Al1 has 6 Co at 2.53 Å and 6 Al at 2.61 Å [icosahedron]. Al2 has 3 Co (2 at 2.40 and 1 at 2.63 Å) and 10 Al (4 at 2.75, 4 at 2.96 and 2 at 3.08 Å). Al3 has 4 Co (1 at 2.33, 1 at 2.50 and 2 at 2.68 Å) and 8 Al at 2.61 to 2.96 Å.", "Formation energy: −0.459 eV per atom, from ferromagnetic hcp Co (space group P6_3/mmc) and fcc Al (space group Fm-3m).", "Magnetism: no moments. No lower state came from starting with parallel or opposed spins.", "Band gap (optB86b-vdW): none, so it is a metal. The density of states at the Fermi level, averaged over about 0.1 eV, is 0.12 per eV per atom."]}, "run_times": {"this_calculation": ["The learned potential PET-OMat, first guess at the structure, which DFT may not use (28 atoms): 12 s on 4 vCPUs (AMD EPYC).", "VASP, optB86b-vdW single point, 10 runs: from 90 s (28 atoms, 5×5×5 k-mesh, light settings) to 18 min (56 atoms, 75 k-points, spin-polarised, light settings) on 32 vCPUs, summing to 53 min.", "The learned potential PET-OMat, finite-difference Hessian to precondition DFT's relaxation, 2 runs (28 atoms): 8 s each on 4 vCPUs (Intel Xeon).", "VASP, optB86b-vdW relaxation, 2 runs (28 atoms): 6.4 min (4×4×4 k-mesh, 3 steps) and 15 min (162 k-points, 6 steps) on 32 vCPUs (Intel Xeon).", "VASP, optB86b-vdW single point with band energies (28 atoms, 150 k-points, bands at 56 k-points): 5.6 min on 32 vCPUs (Intel Xeon).", "Together these used 42 vCPU-hours."]}}